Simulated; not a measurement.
{"formula": "Hf2RuAu6", "space_group": "C2/m", "property": "orbital make-up of the electronic states", "method": {"name": "r²SCAN, with Löwdin's projections of the states", "program": "our DFT code", "known_error": "In our tests on 61 crystals, our DFT code and VASP agreed within 0.05 eV on a centre and 1 point on a share nine times in ten, but another choice of orbitals often changes a share by 10 to 60% of itself, and typically moves a centre by 0.1 eV, or by 0.3 for an early metal's d and 0.7 for a metal's p."}, "notes": ["Our DFT code projects the states on free atoms' orbitals, made orthogonal by Löwdin's method, and our own script averages over energy, so counts and shares are approximate.", "A shell's centre is the mean energy of the middle 80% of its filled states, over all its element's atoms, and its marks are the means around their 10% and 90% points. Its count includes its share of the bonds, so a formally empty shell has one too.", "Energies are from the Fermi level, and states are counted down to −12 eV, or −17 for Hf 5d. A shell may have gaps between its marks, so its centre is a mean and needn't be a level. Weight in a distant band can pull a mark far out, and the centre too.", "Densities of states are of both spins, and are converged to about 5%, except beside narrow peaks and in dips. Those at the Fermi level are averaged over about 0.1 eV, so beside a steep edge they take in its tail.", "The rest of the states lies in shells that aren't named, such as most elements' outer s, or in no orbital, as between the atoms. Most metals' empty p shells aren't projected on, so their neighbours' counts and shares take in part of that weight.", "These states are calculated without spin–orbit coupling, which would split Au 5d and Hf 5d."], "structure": {"cell": {"a": 13.064, "b": 3.851, "c": 6.728, "beta": 111.4}, "sites": [["Hf", "4i", 0.4448, 0, 0.7001], ["Ru", "2a", 0, 0, 0], ["Au", "4i", 0.1035, 0, 0.6629], ["Au", "4i", 0.2231, 0, 0.3365], ["Au", "4i", 0.3356, 0, 0.9988]], "relaxed_in": "r²SCAN", "starting_structure": "a calculated one from the Alexandria database"}, "values": {"filled_shells": {"Hf 5d": {"electrons_per_atom": 3.0, "centre_eV": -3.43, "lower_mark_eV": -6.7, "upper_mark_eV": -0.6}, "Ru 4d": {"electrons_per_atom": 7.6, "centre_eV": -2.29, "lower_mark_eV": -5.3, "upper_mark_eV": -0.8}, "Au 5d": {"electrons_per_atom": 9.6, "centre_eV": -5.06, "lower_mark_eV": -6.7, "upper_mark_eV": -3.1}}, "states_at_the_fermi_level_per_eV_per_atom": 0.36, "mean_states_per_eV_per_atom_in_ranges_from_the_fermi_level": {"−1.5 to 0 eV": 0.47, "−0.3 to 0 eV": 0.35, "0 to 0.3 eV": 0.34, "0 to 1.5 eV": 0.41}, "shares_at_the_fermi_level_percent": {"Hf 5d": 37, "Ru 4d": 16, "Au 5d": 15, "the rest": 32}, "states_at_the_fermi_level_per_eV_per_atom_of_its_element": {"Hf 5d": 0.6, "Ru 4d": 0.53, "Au 5d": 0.08}}, "ground_state": {"method": "r²SCAN", "program": "our DFT code", "energy_above_hull_meV_per_atom": 53, "magnetic_order": "none"}, "notes_on_the_results": {"notes": ["Within 1.5 eV of the Fermi level the density of states, per eV and atom and averaged over about 0.1 eV, is highest (0.68) at the lower end of that range. Within 1.5 eV of the Fermi level it is lowest (0.31) at +0.35 eV."]}, "run_times": {"this_property": ["Our DFT code, r²SCAN single point with density of states (9 atoms, 600 k-points, 3,564-point k-mesh for the density of states): 70 s on 16 vCPUs (AMD EPYC)."]}}